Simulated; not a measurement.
{"material": "amorphous Hf₀.₆Zr₀.₄O₂ on monolayer MoS₂", "family": "amorphous insulators on monolayer channels", "design": {"channel": "MoS2", "host": "Hf", "guest": "Zr", "share": 0.4, "nitrogen": 0}, "what": "one periodic stack of amorphous Hf₀.₆Zr₀.₄O₂ and monolayer MoS₂, with two interfaces", "formula": "Hf21Mo12Zr14H8O74S24", "method": "A stack is periodic, with one perfect trigonal prismatic sheet of 12 formula units between the two faces of a film of the insulator. The film was melted and quenched alone by the learned potential PET-MAD, with every mass set to 25 u, and four hydrogens on each face, which extra anions balance (two H₂O in an oxide). Restraints kept it within 21 Å, the anions apart, and each hydrogen on an anion near its face. That potential, with D3's dispersion, laid the sheet on the film and set the stack's height. Then r²SCAN+rVV10 relaxed its atoms for up to about eight steps at Γ, and r²SCAN at one other k-point lined up the sheet and the film's middle by the potentials at their atoms. The insulator's edges are medians over 6 cells of the glass alone, which PET-MAD quenched and r²SCAN relaxed. They are from PBE0 with 1/ε∞ of exact exchange, in one snapshot of PET-MAD's zero-point and 300 K vibrations. The sheet is cut from the 2H crystal, as r²SCAN+rVV10 relaxes that. Its edges are the free sheet's in HSE06, each moved as spin–orbit coupling moves r²SCAN's. The code is our DFT code, but for the crystal, the spin–orbit shifts and the glass's ε∞, which are VASP's.", "check_against_measurements": {"summary": "This method failed its check, against 20 barriers for holes by photoemission on MoS₂ and WS₂ of one or more layers. A change of insulator was 1.31 eV off (root mean square), where 0.5 was allowed and predicting no change gives 1.28. The values were 1.0 eV off, and the worst, one each of TiO₂ and ZnO, 2.5 eV. Three changes of channel on silica were 0.95 eV off, against 0.57. Six conduction edges by internal photoemission were from 0.4 eV too low to 1.4 eV too high. These figures are from before hydrogen was tethered to the anions in the melt. The channel's gap, which the barrier for electrons subtracts, is unchecked, as are the density, the permittivity and the bonds.", "properties": {}}, "caveats": ["The barriers rest on the dipoles of the film's faces, which the potential and the assumed amount of hydrogen set, and the standard errors leave that out. The potential feels no long-range field, and nothing keeps a film unpolarised. So a stack's barriers are for the film's middle, between faces whose own can differ by 2 eV. An insulator that is grown on a sheet may meet it quite differently, and its screening of the sheet's gap isn't included.", "A stack has a gap if r²SCAN gives it over 0.3 eV at its one k-point. The others are averaged in, and the mean is unsound if they are the majority.", "By our own rule, a cell is partly crystallised if its cations' strongest Bragg peak is over half a perfect crystal's. Glassy ones have 0.15 to 0.4 of it, and some lie between.", "The hybrid's gaps of these glasses can miss those of real films by about 2 eV either way. Silica's is 9.9 eV against a measured 8.9 (Afanas'ev and Stesmans, 2000).", "The quick quench leaves defects in some films, such as molecules of water, or silicon with under four anions."], "against_photoemission": "This very pair wasn't compared. In the check's Hf₀.₆₄Al₀.₃₆O₁.₈₂ on multilayer MoS₂, the barrier for holes is 0.34 eV below one group's measured value. In the check's HfO₂ on multilayer MoS₂, the barrier for holes is 0.19 eV above the median of 2 series of measurements (whose values span 0.2 eV). This design may miss by another amount.", "this_stack": {"electron_barrier_ev": 2.648, "hole_barrier_ev": 1.061, "r2scan_gap_at_one_k_point_ev": 1.516}, "mean_of_all_stacks": {"electron_barrier_ev": 2.072, "hole_barrier_ev": 1.637, "percent_with_a_gap": 100.0}, "partly_crystallised": false, "strongest_bragg_peak_of_the_cations": 0.319, "closest_pair_across_without_hydrogen": {"atoms": "S–O", "angstrom": 3.07}, "hydrogens_on_no_anion": 0, "oxygens_with_two_or_more_hydrogens": 1, "quench_ps": 13.8, "structure_from_learned_potential": {"lattice_angstrom": [[11.0, 0.0, 0.0], [-5.5, 9.526, 0.0], [0.0, 0.0, 24.149]], "sites_fractional": [["Mo", 0.1591, 0.662, 0.0696], ["S", 0.8235, 0.3285, 0.0048], ["S", 0.8248, 0.3277, 0.1336], ["Mo", 0.3254, 0.9953, 0.0694], ["S", 0.9892, 0.6607, 0.0068], ["S", 0.9915, 0.6619, 0.134], ["Mo", 0.1598, 0.1618, 0.068], ["S", 0.8244, 0.8272, 0.0049], ["S", 0.8241, 0.8292, 0.1337], ["Mo", 0.3253, 0.4947, 0.0689], ["S", 0.9914, 0.1613, 0.0039], ["S", 0.992, 0.1603, 0.131], ["Mo", 0.4922, 0.8285, 0.0695], ["S", 0.1591, 0.4962, 0.0045], ["S", 0.1584, 0.4944, 0.1332], ["Mo", 0.4913, 0.328, 0.0693], ["S", 0.1585, 0.9937, 0.0046], ["S", 0.1591, 0.9966, 0.1334], ["Mo", 0.6579, 0.6613, 0.0695], ["S", 0.3264, 0.3292, 0.0044], ["S", 0.3242, 0.328, 0.1331], ["Mo", 0.8234, 0.9939, 0.0683], ["S", 0.4923, 0.6622, 0.005], ["S", 0.491, 0.6613, 0.1337], ["Mo", 0.6579, 0.1614, 0.0692], ["S", 0.3263, 0.829, 0.0054], ["S", 0.3256, 0.8291, 0.1339], ["Mo", 0.8229, 0.4935, 0.07], ["S", 0.4914, 0.1617, 0.0048], ["S", 0.4917, 0.1619, 0.1337], ["Mo", 0.9912, 0.8293, 0.0698], ["S", 0.658, 0.4948, 0.0053], ["S", 0.6571, 0.4946, 0.134], ["Mo", 0.9912, 0.3284, 0.0683], ["S", 0.6571, 0.9948, 0.0046], ["S", 0.6588, 0.9956, 0.1334], ["O", 0.1637, 0.4785, 0.7176], ["Hf", 0.2729, 0.6606, 0.677], ["O", 0.8066, 0.3648, 0.3116], ["O", 0.2826, 0.9493, 0.3928], ["O", 0.9583, 0.272, 0.5784], ["Zr", 0.5302, 0.6535, 0.5795], ["O", 0.2101, 0.5867, 0.8244], ["O", 0.979, 0.8822, 0.6168], ["Zr", 0.5781, 0.6797, 0.7132], ["Hf", 0.8347, 0.6751, 0.6024], ["O", 0.1456, 0.3895, 0.4574], ["O", 0.3886, 0.8076, 0.3109], ["O", 0.5611, 0.699, 0.4154], ["O", 0.4254, 0.3492, 0.4418], ["O", 0.4432, 0.4348, 0.5652], ["Zr", 0.4618, 0.347, 0.7669], ["O", 0.4906, 0.6062, 0.3029], ["O", 0.4196, 0.6075, 0.6494], ["O", 0.6893, 0.7276, 0.6349], ["O", 0.5063, 0.2238, 0.6336], ["O", 0.8665, 0.1017, 0.6695], ["O", 0.8051, 0.9777, 0.4384], ["Hf", 0.8723, 0.0799, 0.7623], ["O", 0.4294, 0.7375, 0.7336], ["O", 0.6817, 0.5566, 0.4367], ["Hf", 0.1834, 0.6901, 0.5527], ["O", 0.7909, 0.0871, 0.3448], ["Hf", 0.3132, 0.6094, 0.3343], ["Zr", 0.7591, 0.431, 0.3902], ["O", 0.9903, 0.271, 0.2473], ["Zr", 0.4064, 0.0425, 0.4705], ["O", 0.3921, 0.8728, 0.8201], ["O", 0.3028, 0.2276, 0.7133], ["O", 0.6905, 0.8872, 0.7451], ["O", 0.8728, 0.3598, 0.6985], ["O", 0.5858, 0.1793, 0.3992], ["O", 0.4586, 0.1198, 0.2879], ["Hf", 0.7509, 0.7668, 0.4653], ["O", 0.1367, 0.7127, 0.8968], ["O", 0.1622, 0.9073, 0.8275], ["O", 0.495, 0.1988, 0.5228], ["Hf", 0.3625, 0.2841, 0.6365], ["O", 0.5812, 0.915, 0.6076], ["Hf", 0.0775, 0.5299, 0.4303], ["O", 0.1719, 0.2146, 0.5126], ["O", 0.1632, 0.74, 0.718], ["Hf", 0.2102, 0.2649, 0.4256], ["Zr", 0.4806, 0.0297, 0.6119], ["O", 0.6127, 0.8002, 0.5145], ["O", 0.6483, 0.3419, 0.7523], ["O", 0.3295, 0.6106, 0.5293], ["Zr", 0.6938, 0.378, 0.6664], ["Hf", 0.5217, 0.5117, 0.3788], ["O", 0.6205, 0.4358, 0.3378], ["O", 0.9765, 0.0295, 0.8117], ["O", 0.6908, 0.6301, 0.5356], ["O", 0.1056, 0.497, 0.3381], ["O", 0.0328, 0.6994, 0.5922], ["O", 0.1542, 0.5278, 0.6111], ["O", 0.4666, 0.004, 0.6938], ["Hf", 0.1588, 0.3995, 0.7936], ["O", 0.9368, 0.5486, 0.8031], ["Zr", 0.4493, 0.7645, 0.4673], ["Zr", 0.1311, 0.7076, 0.8023], ["O", 0.0271, 0.483, 0.5163], ["O", 0.5221, 0.9447, 0.4224], ["O", 0.3954, 0.8915, 0.5215], ["Hf", 0.137, 0.8742, 0.6569], ["O", 0.5323, 0.4402, 0.6797], ["O", 0.8883, 0.3293, 0.4068], ["O", 0.2911, 0.8181, 0.6207], ["O", 0.8816, 0.8101, 0.3892], ["O", 0.3798, 0.1615, 0.8051], ["O", 0.8185, 0.5871, 0.6733], ["O", 0.3155, 0.429, 0.3666], ["O", 0.7098, 0.123, 0.7809], ["O", 0.249, 0.0532, 0.609], ["O", 0.2099, 0.9816, 0.4924], ["Hf", 0.7307, 0.1228, 0.4254], ["O", 0.184, 0.2967, 0.6179], ["Zr", 0.175, 0.0891, 0.7822], ["Hf", 0.1597, 0.3873, 0.5443], ["O", 0.1465, 0.7205, 0.4719], ["Zr", 0.0776, 0.011, 0.547], ["O", 0.5414, 0.5606, 0.7763], ["O", 0.2785, 0.3236, 0.8121], ["O", 0.0587, 0.2157, 0.3627], ["O", 0.9479, 0.82, 0.496], ["O", 0.9553, 0.2863, 0.812], ["O", 0.101, 0.9528, 0.7208], ["O", 0.9558, 0.6084, 0.3992], ["Zr", 0.5769, 0.4117, 0.5071], ["Hf", 0.4438, 0.9906, 0.3456], ["Hf", 0.9189, 0.0058, 0.3735], ["O", 0.7383, 0.3817, 0.4751], ["O", 0.8927, 0.9993, 0.5463], ["Zr", 0.0331, 0.3106, 0.6648], ["Zr", 0.8176, 0.3325, 0.5423], ["O", 0.0692, 0.2234, 0.7331], ["O", 0.7378, 0.1361, 0.5076], ["Hf", 0.0715, 0.8386, 0.4299], ["Hf", 0.8271, 0.352, 0.7777], ["Hf", 0.7818, 0.0533, 0.5932], ["O", 0.7407, 0.4492, 0.5797], ["O", 0.7045, 0.1959, 0.6084], ["O", 0.1014, 0.0462, 0.4117], ["O", 0.2908, 0.6512, 0.4111], ["Hf", 0.9495, 0.295, 0.3217], ["Hf", 0.5332, 0.9453, 0.7572], ["H", 0.9957, 0.2468, 0.2096], ["H", 0.4954, 0.2192, 0.2934], ["H", 0.5618, 0.6853, 0.2829], ["H", 0.7584, 0.371, 0.2796], ["H", 0.3877, 0.7914, 0.8377], ["H", 0.1265, 0.6294, 0.9145], ["H", 0.0883, 0.7478, 0.9191], ["H", 0.258, 0.9553, 0.8416]]}, "structure_after_r2scan": {"lattice_angstrom": [[11.0, 0.0, 0.0], [-5.5, 9.526, 0.0], [0.0, 0.0, 24.149]], "sites_fractional": [["Mo", 0.141, 0.6373, 0.072], ["S", 0.8063, 0.3037, 0.0071], ["S", 0.8073, 0.3027, 0.1366], ["Mo", 0.3074, 0.9701, 0.0719], ["S", 0.9718, 0.6359, 0.0086], ["S", 0.9737, 0.6371, 0.1368], ["Mo", 0.1414, 0.1368, 0.0707], ["S", 0.8066, 0.8025, 0.007], ["S", 0.8066, 0.8038, 0.1365], ["Mo", 0.307, 0.47, 0.0713], ["S", 0.9734, 0.1367, 0.0063], ["S", 0.9741, 0.1355, 0.1342], ["Mo", 0.4739, 0.8035, 0.0722], ["S", 0.1405, 0.4713, 0.0066], ["S", 0.1406, 0.4702, 0.1361], ["Mo", 0.4735, 0.3032, 0.0717], ["S", 0.1407, 0.969, 0.0067], ["S", 0.1409, 0.9712, 0.1363], ["Mo", 0.6403, 0.6364, 0.072], ["S", 0.308, 0.304, 0.0064], ["S", 0.3063, 0.3031, 0.136], ["Mo", 0.8061, 0.9692, 0.0711], ["S", 0.4744, 0.6373, 0.0072], ["S", 0.473, 0.6359, 0.1366], ["Mo", 0.6403, 0.1367, 0.0718], ["S", 0.3084, 0.8039, 0.0076], ["S", 0.3074, 0.8037, 0.1369], ["Mo", 0.8059, 0.4691, 0.0725], ["S", 0.4736, 0.1365, 0.0071], ["S", 0.474, 0.1369, 0.1365], ["Mo", 0.9735, 0.8041, 0.0721], ["S", 0.6404, 0.4699, 0.0073], ["S", 0.6393, 0.4693, 0.137], ["Mo", 0.9737, 0.3041, 0.0712], ["S", 0.6394, 0.9697, 0.0069], ["S", 0.6409, 0.9703, 0.1365], ["O", 0.1707, 0.4864, 0.7163], ["Hf", 0.2792, 0.6683, 0.6759], ["O", 0.8154, 0.3763, 0.311], ["O", 0.2901, 0.9578, 0.3913], ["O", 0.9654, 0.2801, 0.5773], ["Zr", 0.5375, 0.6649, 0.5783], ["O", 0.213, 0.5952, 0.824], ["O", 0.9854, 0.8894, 0.6165], ["Zr", 0.5845, 0.6881, 0.7121], ["Hf", 0.8399, 0.6828, 0.6019], ["O", 0.1554, 0.3999, 0.457], ["O", 0.3983, 0.8152, 0.3102], ["O", 0.5676, 0.7069, 0.4157], ["O", 0.4308, 0.3566, 0.4417], ["O", 0.4493, 0.4437, 0.5642], ["Zr", 0.4664, 0.3566, 0.7653], ["O", 0.5026, 0.6177, 0.3036], ["O", 0.4262, 0.6167, 0.6481], ["O", 0.696, 0.737, 0.6342], ["O", 0.5117, 0.2301, 0.6346], ["O", 0.8726, 0.1099, 0.668], ["O", 0.8128, 0.9868, 0.4376], ["Hf", 0.8757, 0.0887, 0.7609], ["O", 0.4344, 0.744, 0.7328], ["O", 0.6886, 0.5642, 0.4364], ["Hf", 0.1881, 0.6972, 0.5518], ["O", 0.7962, 0.0958, 0.3441], ["Hf", 0.3194, 0.6152, 0.333], ["Zr", 0.7667, 0.4406, 0.3902], ["O", 0.9964, 0.2739, 0.2471], ["Zr", 0.4142, 0.054, 0.4695], ["O", 0.3915, 0.8755, 0.8185], ["O", 0.3074, 0.2383, 0.712], ["O", 0.6945, 0.8959, 0.744], ["O", 0.877, 0.3651, 0.6988], ["O", 0.5942, 0.1892, 0.3993], ["O", 0.4726, 0.132, 0.2882], ["Hf", 0.7581, 0.7771, 0.465], ["O", 0.1294, 0.7153, 0.8971], ["O", 0.163, 0.9148, 0.8264], ["O", 0.5034, 0.2078, 0.5229], ["Hf", 0.3698, 0.2932, 0.6352], ["O", 0.5881, 0.9227, 0.6061], ["Hf", 0.0862, 0.5386, 0.4295], ["O", 0.175, 0.2203, 0.5116], ["O", 0.1676, 0.7462, 0.7166], ["Hf", 0.2157, 0.2722, 0.425], ["Zr", 0.4866, 0.0375, 0.6099], ["O", 0.6183, 0.8106, 0.5132], ["O", 0.6528, 0.3508, 0.7514], ["O", 0.337, 0.6209, 0.529], ["Zr", 0.7, 0.3855, 0.6659], ["Hf", 0.5279, 0.5193, 0.3788], ["O", 0.6264, 0.4427, 0.3378], ["O", 0.9791, 0.0366, 0.81], ["O", 0.6971, 0.6402, 0.5349], ["O", 0.1122, 0.5036, 0.337], ["O", 0.0385, 0.7082, 0.5903], ["O", 0.159, 0.5351, 0.6102], ["O", 0.4708, 0.0083, 0.6922], ["Hf", 0.162, 0.4082, 0.7926], ["O", 0.9419, 0.5571, 0.8022], ["Zr", 0.4544, 0.7736, 0.4665], ["Zr", 0.1354, 0.7178, 0.8007], ["O", 0.034, 0.4921, 0.515], ["O", 0.5297, 0.9539, 0.4208], ["O", 0.4057, 0.9044, 0.5204], ["Hf", 0.1447, 0.8829, 0.6558], ["O", 0.5388, 0.4497, 0.6785], ["O", 0.8958, 0.3379, 0.4062], ["O", 0.2972, 0.8256, 0.6192], ["O", 0.8864, 0.8175, 0.3883], ["O", 0.3825, 0.1699, 0.8039], ["O", 0.8258, 0.595, 0.6724], ["O", 0.3213, 0.4351, 0.3653], ["O", 0.7118, 0.1303, 0.7796], ["O", 0.2554, 0.0615, 0.6076], ["O", 0.2171, 0.9901, 0.4915], ["Hf", 0.7385, 0.1315, 0.4249], ["O", 0.1905, 0.3047, 0.6174], ["Zr", 0.1787, 0.0998, 0.7804], ["Hf", 0.1672, 0.3955, 0.5437], ["O", 0.1587, 0.7306, 0.4704], ["Zr", 0.0835, 0.0177, 0.546], ["O", 0.5493, 0.57, 0.7757], ["O", 0.2831, 0.3344, 0.8107], ["O", 0.0621, 0.2242, 0.3636], ["O", 0.9554, 0.8272, 0.4946], ["O", 0.9587, 0.2944, 0.8114], ["O", 0.1103, 0.9622, 0.7195], ["O", 0.9641, 0.6176, 0.3986], ["Zr", 0.584, 0.4212, 0.5068], ["Hf", 0.4522, 0.9973, 0.3452], ["Hf", 0.9245, 0.0127, 0.3725], ["O", 0.7464, 0.3908, 0.4748], ["O", 0.8967, 0.0029, 0.5452], ["Zr", 0.0391, 0.3191, 0.6637], ["Zr", 0.8249, 0.3418, 0.5417], ["O", 0.074, 0.2314, 0.7326], ["O", 0.7476, 0.1458, 0.5068], ["Hf", 0.079, 0.8467, 0.4289], ["Hf", 0.8294, 0.3591, 0.7777], ["Hf", 0.7882, 0.0615, 0.5916], ["O", 0.7444, 0.4565, 0.5792], ["O", 0.7106, 0.2038, 0.607], ["O", 0.1068, 0.053, 0.4106], ["O", 0.2985, 0.6577, 0.4094], ["Hf", 0.9549, 0.3029, 0.3214], ["Hf", 0.5362, 0.9519, 0.7562], ["H", 0.9996, 0.2254, 0.2147], ["H", 0.5088, 0.2308, 0.2953], ["H", 0.5747, 0.703, 0.2871], ["H", 0.7571, 0.3759, 0.2813], ["H", 0.3857, 0.7909, 0.8339], ["H", 0.1113, 0.6241, 0.9093], ["H", 0.0607, 0.7332, 0.9144], ["H", 0.2566, 0.9637, 0.8425]]}, "definitions": "The barrier for holes is the channel's valence edge less the insulator's, and that for electrons is the insulator's conduction edge less the channel's. By our own rule, the glass's valence edge passes over one filled level for every 20 anions, which in oxides usually puts it 0.2 to 0.7 eV under the highest, and with nitrogen can put it further. Its conduction edge passes over up to as many empty levels that are spread over fewer than ten atoms.", "run_times": ["r²SCAN and HSE06 on the channel in our DFT code, 2 runs (3 to 12 atoms): 8 to 30 s each on 16 vCPUs (AMD EPYC, Intel Xeon).", "melt, quench and vibrations of the glass with PET-MAD, 6 runs (99 atoms): 1,323 to 3,395 s each on 4 vCPUs (AMD EPYC, Intel Xeon).", "r²SCAN relaxation of the glass in our DFT code, 6 runs (99 atoms): 97 to 280 s each on 16 vCPUs (AMD EPYC, Intel Xeon).", "levels of the glass in our DFT code, once with HSE06 and twice with dielectric-dependent PBE0, 6 runs (99 atoms): 339 to 911 s each on 16 vCPUs (AMD EPYC, Intel Xeon).", "melt and quench of the film with PET-MAD, 16 runs (117 atoms): 685 to 2,008 s each on 4 vCPUs (AMD EPYC, Intel Xeon).", "relaxation of the sheet on the film with PET-MAD and D3, 16 runs (153 atoms): 316 to 652 s each on 4 vCPUs (AMD EPYC, Intel Xeon).", "r²SCAN+rVV10 relaxation of the stack in our DFT code, 16 runs (153 atoms): 73 to 204 s each on 16 vCPUs (AMD EPYC, Intel Xeon)."]}